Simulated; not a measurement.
{"formula": "Rb3PaPu3S8", "space_group": "R-3m", "property": "a calculation that gave no result", "of": {"calculation": "a fit to the energies of spin orders", "settings": {"transition": "Curie"}}, "method": {"name": "a fit to the energies of spin orders, for the crystal as relaxed in r²SCAN+rVV10", "program": "The DFT code for the ground state"}, "notes": ["The remaining notes are on the crystal's structure and ground state.", "Few compounds of Pa have been made, so a missing competing phase is likelier than usual.", "A partly filled 5f shell has several states in r²SCAN, and a calculation can end in one that is up to 0.1 eV per atom above the lowest, with another gap and another ranking of the magnetic orders.", "The ground state's moments on protactinium and plutonium are the spins alone, without the orbital moments that spin–orbit coupling brings. The real moments on protactinium and plutonium, and their order, may be quite different, or they may vanish.", "r²SCAN puts the filled 5f levels of protactinium and plutonium too high and the empty ones too low, so the real gap may be much wider than r²SCAN's.", "r²SCAN+rVV10 can choose the wrong magnetic order, or give one to a crystal that really has none."], "caution": "The crystal's structure or ground state is in some doubt; see the notes after the results.", "structure": {"cell": {"a": 8.244, "c": 23.019}, "sites": [["Rb", "9d", 0.5, 0, 0.5], ["Pa", "3a", 0, 0, 0], ["Pu", "9e", 0.5, 0, 0], ["S", "6c", 0, 0, 0.2692], ["S", "18h", 0.1617, 0.8383, 0.0634]], "relaxed_in": "r²SCAN+rVV10", "starting_structure": "a calculated one from the Alexandria database"}, "ground_state": {"method": "r²SCAN+rVV10", "program": "dft", "energy_above_hull_meV_per_atom": 9, "magnetic_order": "ferromagnetic", "kind_of_order_is_decided_in_this_method": false}, "notes_on_the_results": {"notes": ["The calculation in r²SCAN+rVV10 gave no ordering temperature. The couplings were to be fitted to the energies of collinear orders. 14 runs were made, in cells of up to 30 atoms, of which 4 are left out, for moments that changed their sizes or directions. The k-meshes have 24 to 50 points. That leaves too few to fix the couplings, so there are no values. Spins that turn over or change size with their order don't follow a Heisenberg model.", "The remaining notes are on the crystal's structure and ground state.", "The magnetic order is undecided, since the lowest states are too close to rank with confidence."]}, "run_times": {"this_calculation": ["r²SCAN+rVV10 single point, 2 runs (15 atoms, 50 k-points, spin-polarised): 3.7 to 3.9 min each on 4 vCPUs (Intel Xeon).", "r²SCAN+rVV10 single point, 12 runs (spin-polarised): from 1.7 min (15 atoms, 50 k-points) to 10 min (30 atoms, 24 k-points) on 16 vCPUs (Intel Xeon), summing to 49 min.", "Together these used 13 vCPU-hours."]}}